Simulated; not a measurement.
{"formula": "LaNi", "space_group": "Cmcm", "property": "optical response and colour of a metal", "method": {"name": "r²SCAN", "program": "dft", "known_error": "In our tests on 21 metals, its reflectance near 633 nm missed the measured one by 4 percentage points in the median, but by 19 to 28 in copper, TiN and AuAl₂, and in an earlier test by 38 in VN."}, "notes": ["The spectrum is that of independent particles, without local fields or spin–orbit coupling. The free electrons' damping isn't calculated, but taken as 0.1 eV. The transitions between bands are smeared by 0.1 eV, and their lifetimes, which would smooth peaks and dips, are left out.", "A reflectance is a flat surface's at normal incidence, and the colour is that of its mirror reflection in daylight. They and ε are means over polarisations. The film is free-standing and has that mean ε, and the sunlight is AM1.5G. The sphere is far smaller than the wavelength, and a value for a range is a mean over photon energy.", "r²SCAN misplaces the f levels of La, so the transitions from or to them are unreliable.", "The lowest plasmon is taken as the first energy at which ε₁ rises through zero with an ε₂ under 2, or under 5 if that zero is sharp. The strongest peak of energy loss can lie far higher. Over 8 eV ε₁ often grazes zero, so the plasmon can be many eV wide, and another zero could have counted. Its energy hasn't been tested against measurement."], "structure": {"cell": {"a": 3.82, "b": 11.039, "c": 4.315}, "sites": [["La", "4c", 0, 0.1327, 0.25], ["Ni", "4c", 0, 0.4273, 0.25]], "relaxed_in": "r²SCAN", "starting_structure": "a calculated one from the Materials Project"}, "values": {"unscreened_plasma_energy_of_free_electrons_eV": 4.53, "least_unscreened_plasma_energy_over_polarisations_eV": 3.41, "polarisation_of_plasmon_and_onset": "along c", "lowest_plasmon_eV": 10.49, "interband_onset_eV": null, "reflectance_percent": {"450 nm": 53, "550 nm": 58, "633 nm": 59, "650 nm": 59}, "permittivity_at_633_nm": {"ε1": -2.3, "ε2": 24}, "interband_ε2": {"0.5 eV": 38, "0.75 eV": 32, "1 eV": 29, "1.25 eV": 29, "1.5 eV": 25, "2 eV": 24, "3 eV": 14, "5 eV": 5.7}, "plasmonic_quality_−ε1/ε2_at_633_nm": 0.1, "colour_CIELAB": {"L*": 81, "a*": -1, "b*": 4, "C*": 4}, "sunlight_absorbed_by_an_opaque_piece_percent": 40, "daylight_through_a_10_nm_film_percent": 21, "width_of_hyperbolic_range_eV": 0.0, "absorption_of_a_small_sphere_in_water_um2_per_um3": {"400 to 700 nm": 15, "700 to 1350 nm": 5.1}, "mean_interband_ε2_from_800_to_2500_nm": 30}, "ground_state": {"method": "r²SCAN", "program": "dft", "energy_above_hull_meV_per_atom": 0, "magnetic_order": "none"}, "notes_on_the_results": {"notes": ["The free electrons' plasma energy is 4.53 eV (4.7 along a, 3.4 along b and 5.3 along c). The plasmon is given for light polarised along c, where the crystal conducts best. With the transitions between bands, the lowest plasmon lies at 10.49 eV, where that polarisation's ε₁ rises through zero and ε₂, with the free electrons' part, is 1.1.", "For light polarised along c, the ε₂ of the transitions between bands is already over 1 at 0.3 eV, the lowest energy that is looked at, so no onset is given. A clear window, in which it stays under 1 just above the plasmon, is looked for only where the plasmon lies under 5 eV.", "At 633 nm, by axis, ε is −4.7 + 25i along a, 0.82 + 28i along b and −3.1 + 20i along c. Depending on the polarisation, it reflects 61% along a, 58% along b and 57% along c, a contrast of 4 points.", "The absorption of a small sphere of it in water has no strong, clear peak between 0.5 and 5 eV, but rises to 91 μm² per μm³ by 5 eV. The sphere's plasmon needs ε₁ near −3.5 and a small ε₂.", "From 0.85 eV to 1.97 eV, ε₁ is negative for one polarisation and positive for another. But to count as hyperbolic it has to be larger in size than ε₂ in both, and no such range is 0.05 eV wide. Within that stretch it comes nearest at 1.08 eV, where ε is 4.0 + 34i along a, 6.8 + 28i along b and −12 + 30i along c."]}, "run_times": {"this_property": ["r²SCAN single point with independent-particle optics (4 atoms, 648 k-points, 61 empty bands): 15 min on 4 vCPUs (AMD EPYC)."]}}